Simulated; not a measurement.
{"formula": "BiNbF10", "space_group": "P-1", "property": "spin–orbit splittings at the band edges", "method": {"name": "r²SCAN with spin–orbit coupling", "program": "dft", "known_error": "In our tests on 11 semiconductors with no atom heavier than tellurium, r²SCAN's split-off energies were typically 5% under the measured ones (in Carrier and Wei, arXiv:cond-mat/0403409), while its gaps are usually too narrow, and its spin splittings have had only one test against measurement (Sakano et al., arXiv:1205.3005)."}, "notes": ["The bands, and so the gap, were made self-consistent with spin–orbit coupling, with no atom moved.", "The crystal has an inversion, which with time reversal keeps every level twofold, so no band's spins are split.", "Coordinates of k are in the reciprocal axes of the conventional cell.", "The remaining notes are on the crystal's structure and ground state.", "The gap of a halide in r²SCAN+rVV10 is typically 25 to 35% too narrow, by our tests."], "caution": "The crystal's structure or ground state is in some doubt; see the notes after the results.", "values": {"r²SCAN_gap_without_the_coupling_eV": 3.5, "r²SCAN_gap_with_the_coupling_eV": 3.54, "valence_top_at": "zone-boundary point k = (0, 0, 0.5)", "conduction_bottom_at": "Γ", "valence_spin_splitting_meV": 0, "valence_spin_splitting_coefficient_α_eV_Å": 0, "conduction_spin_splitting_meV": 0, "conduction_spin_splitting_coefficient_α_eV_Å": 0}, "structure": {"cell": {"a": 5.659, "b": 7.406, "c": 9.037, "alpha": 85.27, "beta": 71.77, "gamma": 79.63}, "sites": [["Bi", "2i", 0.0192, 0.2823, 0.3259], ["Nb", "2i", 0.3309, 0.1264, 0.7839], ["F", "2i", 0.0265, 0.2774, 0.8301], ["F", "2i", 0.0719, 0.8181, 0.4595], ["F", "2i", 0.136, 0.3265, 0.0988], ["F", "2i", 0.1503, 0.9262, 0.7245], ["F", "2i", 0.2998, 0.5485, 0.6529], ["F", "2i", 0.2164, 0.4535, 0.3689], ["F", "2i", 0.3449, 0.0781, 0.2814], ["F", "2i", 0.2742, 0.9777, 0.9635], ["F", "2i", 0.4215, 0.165, 0.5698], ["F", "2i", 0.5242, 0.2721, 0.8283]], "relaxed_in": "r²SCAN+rVV10", "starting_structure": "a guess, made by putting other elements into another crystal's structure, and relaxing or resizing it with learned potentials"}, "ground_state": {"method": "r²SCAN+rVV10", "program": "dft", "energy_above_hull_meV_per_atom": 10, "magnetic_order": "none"}, "notes_on_the_results": {"notes": ["Without the coupling, neither edge is a threefold level that lies clear of the other bands, so no split-off energy is given.", "The remaining notes are on the crystal's structure and ground state.", "The crystal's relaxation moved far from the starting structure."]}, "run_times": {"this_property": ["r²SCAN single point (24 atoms, 32 k-points): 22 s on 4 vCPUs (AMD EPYC).", "r²SCAN single point (24 atoms, 112 k-points): 15 s on 16 vCPUs (AMD EPYC).", "r²SCAN single point with band energies, 2 runs (24 atoms, 32 k-points): 11 s (bands at 14 k-points) and 21 s (bands at 130 k-points) on 16 vCPUs (AMD EPYC).", "r²SCAN+SOC single point with band energies (24 atoms, 32 k-points, with a search for the band edges over many further k-points): 30 s on 16 vCPUs (AMD EPYC).", "Together these used 22 vCPU-minutes."]}}